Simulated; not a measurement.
{"material": "amorphous Si₇₈La₂₂ oxynitride with 47% N", "family": "silicate glasses and oxynitrides", "design": {"base": "Si", "second": "La", "second_percent": 22, "third": null, "third_percent": 0, "fourth": null, "fourth_percent": 0, "nitrogen": 47}, "nominal_atomic_percent": {"La": 8.69, "N": 28.43, "O": 32.05, "Si": 30.83}, "method": "One cell of this glass, which learned potentials quenched from the melt and DFT then relaxed. One cell's values scatter about the glass's. Springs kept the hot anions from pairing. So fast a quench leaves more disorder than a real glass has, and the composition may really crystallise or unmix. VASP then calculated the cells in r²SCAN+rVV10 at one k-point, without spin. A cell counts as relaxed if no force is over 0.15 eV/Å. A learned potential proposes how the ions follow a strain or a field, and directions in which it slides are pinned. That can leave one cell's modulus a fifth too high. The moduli are Voigt's averages, an upper bound. Neighbours are counted within 1.32 times the cation's usual distance to its three nearest anions, and their means are over the cations. The mean bond length averages each kind of bond's median. The formation energy is from the elements' crystals and molecules, whose runs had their own cutoff and k-meshes, with no correction. The electrons' responses are plain r²SCAN's. The spectrum is of independent electrons on a finer mesh, with the empty bands raised by HSE06's shift. Tauc's line is fitted where α is 30,000 to 200,000 per cm, and no gap is given where it ends well below the cells' lowest transitions. The index is at 633 nm, from ε∞ in a finite field, with that spectrum's dispersion.", "check_against_measurements": {"summary": "Against measurements on dense films and bulk glasses of oxides and oxynitrides, this method's mean error, and its root-mean-square error in a change, were: density 1% low and 5% (45 cases); Young's modulus 18% low and 21% (29 cases); index 1% high and 3% (34 cases); dielectric constant κ 3% low and 37% (76 cases); Tauc gap 13% low and 23% (31 cases, and 1 with no value). Over amorphous materials of all sorts, they were 1% high and 2% for 50 bond lengths, and 1% high and 13% for 53 coordination numbers. No formation energy or thermal conductivity was compared.", "properties": {"density": {"bar": "met", "least_change_taken_as_resolved": "12%"}, "Young's modulus": {"bar": "missed, with an error in a change of 21% (23% among films), against a bar of 11% and 64% for predicting no change", "least_change_taken_as_resolved": "26%"}, "refractive index": {"bar": "missed, with an error in a change of 4.1% among films, against a bar of 3.5% and 19% for predicting no change", "least_change_taken_as_resolved": "7%"}, "dielectric constant κ": {"bar": "missed, with an error in a change of 37% (45% among films), against a bar of 15% and 90% for predicting no change", "least_change_taken_as_resolved": "45%"}, "Tauc gap": {"bar": "missed, with an error in a change of 23%, against a bar of 9% and 39% for predicting no change", "least_change_taken_as_resolved": "26%"}, "mean bond length": {"bar": "missed, with an error in a change of 2.7% among films, against a bar of 2% and 22% for predicting no change", "least_change_taken_as_resolved": "4%"}, "mean coordination number": {"bar": "missed, with an error in a change of 13% (15% among films), against a bar of 10% and 69% for predicting no change", "least_change_taken_as_resolved": "17%"}}}, "atoms_in_the_cell": {"La": 8, "N": 28, "O": 32, "Si": 31}, "density_g_per_cm3": 3.682, "youngs_modulus_gpa": 118.226, "mean_coordination": 4.487, "mean_bond_length_angstrom": 1.946, "formation_energy_ev_per_atom": -2.213, "static_dielectric_constant": 9.745, "refractive_index": 1.87, "tauc_gap_ev": 4.769, "bulk_modulus_gpa": 96.48, "shear_modulus_gpa": 45.62, "electronic_dielectric_constant": 3.415, "hse06_gap_between_levels_at_gamma_ev": 4.495, "failures": [], "structure_from_the_learned_potential": {"cubic_cell_side_angstrom": 10.923, "positions_angstrom": {"La": [[5.16, 5.626, 6.333], [7.635, 10.861, 3.697], [3.623, 10.044, 6.66], [2.759, 0.966, 0.527], [5.187, 8.324, 1.555], [7.762, 9.245, 7.487], [3.231, 4.482, 1.866], [0.367, 7.739, 6.748]], "N": [[8.95, 7.204, 2.792], [2.412, 8.297, 8.31], [7.977, 9.833, 9.773], [1.27, 1.74, 2.308], [4.725, 6.517, 8.49], [9.9, 0.231, 2.888], [6.426, 1.383, 10.036], [7.781, 0.35, 1.302], [2.846, 5.391, 9.663], [0.661, 8.386, 2.667], [10.446, 1.711, 7.669], [1.562, 8.226, 10.897], [10.717, 8.74, 9.157], [0.765, 4.021, 8.343], [5.834, 4.056, 9.466], [6.596, 5.613, 2.835], [2.262, 1.2, 6.91], [10.778, 6.272, 4.645], [7.005, 3.742, 0.881], [4.912, 5.749, 0.519], [7.751, 5.767, 4.991], [6.781, 8.395, 3.703], [1.378, 3.597, 0.302], [1.682, 10.909, 9.322], [4.55, 7.043, 4.523], [9.645, 7.854, 0.271], [9.755, 2.48, 1.171], [2.177, 8.352, 5.002]], "O": [[0.254, 10.461, 6.878], [7.276, 5.082, 7.449], [5.938, 10.742, 7.71], [7.298, 6.692, 0.629], [3.003, 7.348, 2.319], [6.168, 3.645, 4.862], [0.255, 5.911, 10.016], [4.432, 2.702, 0.55], [4.881, 9.837, 4.827], [9.267, 5.12, 1.15], [5.947, 1.393, 3.516], [8.351, 3.573, 3.203], [9.046, 7.012, 7.077], [1.108, 4.085, 5.591], [2.972, 9.751, 1.588], [10.408, 8.833, 4.722], [8.68, 0.049, 6.048], [0.557, 4.224, 2.834], [2.236, 6.022, 7.103], [1.457, 10.758, 4.109], [6.877, 2.419, 7.616], [10.709, 1.541, 4.97], [3.305, 3.791, 7.007], [6.068, 8.04, 6.39], [4.399, 1.796, 8.346], [9.565, 4.294, 6.649], [10.215, 10.693, 0.19], [2.363, 5.637, 4.01], [4.543, 1.817, 5.744], [3.977, 3.256, 3.544], [5.587, 10.005, 0.259], [8.804, 3.616, 8.97]], "Si": [[1.782, 4.418, 7.014], [1.965, 8.484, 1.59], [6.422, 5.362, 1.149], [7.233, 4.465, 3.956], [9.431, 0.7, 1.349], [6.973, 10.827, 10.824], [5.096, 2.436, 4.32], [7.516, 6.887, 3.651], [10.103, 3.369, 7.936], [10.121, 0.736, 6.258], [0.835, 5.002, 4.256], [2.97, 7.173, 4.061], [5.541, 8.375, 4.872], [1.016, 0.712, 7.909], [9.504, 9.426, 10.34], [0.355, 0.93, 3.519], [3.563, 2.171, 6.996], [1.504, 9.235, 9.425], [1.317, 4.631, 9.905], [0.111, 7.462, 10.354], [1.04, 9.233, 4.129], [3.037, 6.718, 8.487], [7.231, 3.782, 8.458], [0.438, 3.028, 1.599], [10.379, 7.52, 3.606], [5.9, 2.849, 10.785], [8.85, 6.708, 1.173], [8.593, 3.647, 1.546], [4.664, 5.376, 9.773], [5.956, 1.28, 8.385], [8.571, 5.594, 6.496]]}}, "structure_relaxed_by_dft": {"cubic_cell_side_angstrom": 10.918, "positions_angstrom": {"La": [[5.154, 5.626, 6.304], [7.632, 10.867, 3.714], [3.586, 10.065, 6.637], [2.762, 0.969, 0.554], [5.191, 8.299, 1.541], [7.727, 9.218, 7.512], [3.216, 4.502, 1.864], [0.366, 7.739, 6.747]], "N": [[8.949, 7.206, 2.785], [2.422, 8.296, 8.296], [7.981, 9.833, 9.782], [1.271, 1.758, 2.329], [4.729, 6.506, 8.478], [9.901, 0.247, 2.893], [6.424, 1.376, 10.03], [7.792, 0.34, 1.304], [2.85, 5.383, 9.657], [0.66, 8.391, 2.659], [10.424, 1.697, 7.687], [1.578, 8.207, 10.881], [10.719, 8.735, 9.154], [0.767, 4.01, 8.337], [5.833, 4.043, 9.461], [6.604, 5.601, 2.832], [2.239, 1.239, 6.915], [10.764, 6.27, 4.648], [7.003, 3.732, 0.879], [4.911, 5.739, 0.517], [7.748, 5.758, 4.988], [6.787, 8.399, 3.703], [1.39, 3.59, 0.308], [1.698, 10.904, 9.32], [4.552, 7.054, 4.499], [9.648, 7.848, 0.27], [9.757, 2.476, 1.158], [2.178, 8.36, 4.995]], "O": [[0.266, 10.451, 6.881], [7.265, 5.081, 7.443], [5.935, 10.735, 7.709], [7.288, 6.702, 0.634], [2.993, 7.343, 2.315], [6.183, 3.615, 4.863], [0.262, 5.901, 10.018], [4.425, 2.702, 0.553], [4.886, 9.849, 4.835], [9.261, 5.117, 1.14], [5.913, 1.378, 3.487], [8.356, 3.559, 3.202], [9.041, 7.011, 7.075], [1.112, 4.071, 5.582], [2.958, 9.762, 1.586], [10.404, 8.83, 4.72], [8.672, 0.023, 6.052], [0.559, 4.247, 2.822], [2.222, 6.022, 7.097], [1.451, 10.769, 4.127], [6.885, 2.414, 7.602], [10.688, 1.546, 4.991], [3.319, 3.808, 7.002], [6.059, 8.026, 6.379], [4.4, 1.803, 8.333], [9.561, 4.295, 6.65], [10.229, 10.685, 0.197], [2.363, 5.639, 4.02], [4.527, 1.815, 5.73], [3.978, 3.291, 3.55], [5.591, 9.988, 0.26], [8.796, 3.616, 8.973]], "Si": [[1.78, 4.411, 7.008], [1.961, 8.482, 1.577], [6.423, 5.353, 1.145], [7.237, 4.453, 3.956], [9.438, 0.7, 1.351], [6.98, 10.821, 10.825], [5.087, 2.434, 4.31], [7.516, 6.885, 3.645], [10.092, 3.363, 7.938], [10.107, 0.726, 6.273], [0.831, 5.004, 4.26], [2.966, 7.177, 4.06], [5.542, 8.38, 4.863], [1.014, 0.72, 7.92], [9.509, 9.421, 10.341], [0.352, 0.95, 3.538], [3.559, 2.182, 6.987], [1.512, 9.23, 9.412], [1.326, 4.62, 9.9], [0.114, 7.456, 10.345], [1.037, 9.241, 4.121], [3.04, 6.716, 8.481], [7.224, 3.78, 8.454], [0.438, 3.033, 1.603], [10.378, 7.517, 3.6], [5.897, 2.839, 10.783], [8.847, 6.707, 1.169], [8.592, 3.637, 1.537], [4.671, 5.365, 9.764], [5.957, 1.282, 8.379], [8.561, 5.59, 6.492]]}}, "run_times": ["melt and quench on the learned potential PET-MAD-S 1.6 (with VASP's single points, to correct its pressure), 6 runs (99 to 104 atoms): 3,085 to 7,212 s each on 4 vCPUs (AMD EPYC, Intel Xeon).", "r²SCAN+rVV10 relaxation in VASP, 6 runs (99 to 104 atoms): 270 to 687 s each on 16 vCPUs (AMD EPYC, Intel Xeon).", "r²SCAN response to a field in VASP, 4 runs (99 to 104 atoms): 1,511 to 1,944 s each on 16 vCPUs (AMD EPYC, Intel Xeon).", "r²SCAN+rVV10 force constants in VASP, 4 runs (99 to 104 atoms): 556 to 1,379 s each on 16 vCPUs (AMD EPYC, Intel Xeon).", "r²SCAN+rVV10 elastic constants in VASP, 6 runs (99 to 104 atoms): 833 to 2,032 s each on 16 vCPUs (AMD EPYC, Intel Xeon).", "HSE06 levels in VASP, 4 runs (99 to 104 atoms): 123 to 256 s each on 16 vCPUs (Intel Xeon).", "r²SCAN optical spectrum in VASP, 4 runs (99 to 104 atoms): 689 to 1,900 s each on 16 vCPUs (AMD EPYC, Intel Xeon)."]}